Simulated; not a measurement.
{"formula": "YPd2Sb", "space_group": "Fm-3m", "property": "plasma frequency and Fermi velocity", "method": {"name": "r²SCAN", "program": "The DFT code and BoltzTraP2 26.3.1", "known_error": "In our tests on 28 metals, its plasma frequencies missed the measured ones by 13% in the median and were mostly too high, most of all in the magnets Fe and FeSn, at 1.7 and 2.6 times the measured."}, "notes": ["BoltzTraP2 interpolated the bands from 560 irreducible k-points. The sums over the Fermi surface are at 300 K, without spin–orbit coupling. The plasma frequency is Drude's, unscreened. All electrons are taken to have one mean free path λ, which isn't calculated. Correlations that make electrons heavier are left out."], "structure": {"cell": {"a": 6.773}, "sites": [["Y", "4a", 0, 0, 0], ["Pd", "8c", 0.25, 0.25, 0.25], ["Sb", "4b", 0.5, 0.5, 0.5]], "relaxed_in": "r²SCAN", "starting_structure": "a calculated one from the Materials Cloud three-dimensional crystals database, as copied in the data set Massive Atomic Diversity"}, "values": {"plasma_frequency_eV": 3.53, "rms_fermi_velocity_1e5_m_per_s": 5.7, "resistivity_times_mean_free_path_1e-16_ohm_m2": 23.7}, "ground_state": {"method": "r²SCAN", "program": "dft", "energy_above_hull_meV_per_atom": 120, "magnetic_order": "none"}, "run_times": {"this_property": ["r²SCAN single point with band energies, 7 runs (4 atoms, 8×8×8 k-mesh): from 4 s (bands at 45 k-points) to 15 s (bands at 560 k-points) on 4 vCPUs, summing to 64 s.", "BoltzTraP2, band interpolation and Boltzmann transport, 4 runs (4 atoms, 4 bands): from 15 s (45 irreducible k-points) to 20 s (560 irreducible k-points) on 4 vCPUs (Intel Xeon), summing to 66 s.", "Together these used 8.7 vCPU-minutes."]}}